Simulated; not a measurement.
{"formula": "BaHfN2", "space_group": "P4/nmm", "property": "spin–orbit splittings at the band edges", "method": {"name": "r²SCAN with spin–orbit coupling", "program": "dft", "known_error": "In our tests on 11 semiconductors with no atom heavier than tellurium, r²SCAN's split-off energies were typically 5% under the measured ones (in Carrier and Wei, arXiv:cond-mat/0403409), while its gaps are usually too narrow, and its spin splittings have had only one test against measurement (Sakano et al., arXiv:1205.3005)."}, "notes": ["The bands, and so the gap, were made self-consistent with spin–orbit coupling, with no atom moved.", "The crystal has an inversion, which with time reversal keeps every level twofold, so no band's spins are split.", "The remaining notes are on the crystal's structure and ground state.", "The gap in r²SCAN is typically 20 to 30% too narrow, by our tests."], "structure": {"origin_choice": 2, "cell": {"a": 4.132, "c": 8.394}, "sites": [["Ba", "2c", 0.25, 0.25, 0.3486], ["Hf", "2c", 0.25, 0.25, 0.9145], ["N", "2a", 0.75, 0.25, 0], ["N", "2c", 0.25, 0.25, 0.679]], "relaxed_in": "r²SCAN", "starting_structure": "a calculated one from the Materials Project"}, "values": {"r²SCAN_gap_without_the_coupling_eV": 1.67, "r²SCAN_gap_with_the_coupling_eV": 1.6, "valence_top_at": "Z", "conduction_bottom_at": "Γ", "valence_spin_splitting_meV": 0, "valence_spin_splitting_coefficient_α_eV_Å": 0, "conduction_spin_splitting_meV": 0, "conduction_spin_splitting_coefficient_α_eV_Å": 0}, "measured": ["Measured: band gap 2.17 eV (polycrystal, optical absorption edge)."], "ground_state": {"method": "r²SCAN", "program": "dft", "energy_above_hull_meV_per_atom": 0, "magnetic_order": "none"}, "notes_on_the_results": {"notes": ["Without the coupling, neither edge is a threefold level that lies clear of the other bands, so no split-off energy is given."]}, "run_times": {"this_property": ["r²SCAN+SOC single point with band energies (8 atoms, 64 k-points, with a search for the band edges): 30 s on 16 vCPUs (AMD EPYC)."]}}